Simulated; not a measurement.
{"formula": "Na6MgBr6Cl2", "space_group": "Fm-3m", "property": "refractive index and optical absorption", "method": {"name": "r²SCAN+rVV10 by independent particles, moved to HSE06's gap, without excitons, local fields, phonons or spin–orbit coupling", "program": "dft", "known_error": "In our tests on 54 crystals with direct gaps over 1.2 eV, it missed the refractive index measured below the gap by 3% on average, while Abbe numbers were about a quarter too high, and absorption near the edge was often only half the measured."}, "notes": ["The onsets rest on HSE06's gap, which is too narrow in such halides, and leave out excitons, which lower a real edge and so take back part of that error. In our tests on five, that gap lay from 1.5 eV under the measured edge of absorption to 0.3 above it.", "The remaining notes are on the crystal's structure and ground state.", "The gap of a halide in r²SCAN+rVV10 is typically 25 to 35% too narrow, by our tests."], "caution": "Some of these results are doubtful; see the notes after them.", "values": {"refractive_index_at_long_wavelengths": 1.68, "electronic_permittivity": 2.82, "refractive_index_at_589_nm": 1.7, "abbe_number": 40, "onset_of_direct_absorption_at_1_per_μm_eV": 5.78, "onset_above_band_gap_eV": 0.01, "onset_of_direct_absorption_at_10_per_μm_eV": 6.47, "direct_absorption_at_589_nm_per_μm": 0, "efficiency_of_an_ideal_solar_cell_0.5_μm_thick_by_direct_absorption_percent": 0.0}, "structure": {"cell": {"a": 11.528}, "sites": [["Na", "24d", 0, 0.25, 0.25], ["Mg", "4a", 0, 0, 0], ["Br", "24e", 0.234, 0, 0], ["Cl", "8c", 0.25, 0.25, 0.25]], "relaxed_in": "r²SCAN+rVV10", "starting_structure": "a calculated one, made by putting other elements into a structure from the Materials Project or the Crystallography Open Database and relaxing it with the learned potential PET-OMat"}, "ground_state": {"method": "r²SCAN+rVV10", "program": "dft", "energy_above_hull_meV_per_atom": 21, "magnetic_order": "none"}, "notes_on_the_results": {"notes": ["Every transition is moved up by 0.54 eV, which makes the least direct gap 5.78 eV, as in HSE06. That is also its band gap.", "The transition across r²SCAN+rVV10's least direct gap, at Γ, is allowed: its Kane energy 2|p|²/m is 10.34 eV, as a mean over polarisations. That is summed over the 3 transitions within about 0.03 eV of the lowest.", "Up to 13 eV, the mean ε₂, smoothed by 0.1 eV, has peaks of 6.2 at 9.3 eV and 5.4 at 11.2 eV.", "Spin–orbit coupling, which is left out, narrows the least direct gap by 0.17 eV, and may move the onsets by as much."]}, "run_times": {"this_property": ["HSE06 single point with band energies (15 atoms, 16 k-points, bands at 2 k-points): 16 s on 16 vCPUs (Intel Xeon).", "r²SCAN+rVV10 single point with independent-particle optics (15 atoms, 4×4×4 k-mesh, 130 bands, k·p interpolation between the k-points): 46 s on 4 vCPUs (Intel Xeon).", "r²SCAN+rVV10 single point with independent-particle optics (15 atoms, 4×4×4 k-mesh, 1 k-point for the optics, 40 empty bands): 22 s on 4 vCPUs (AMD EPYC).", "Together these used 8.8 vCPU-minutes."]}}